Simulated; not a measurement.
{"formula": "CaPtIn", "space_group": "P-62m", "property": "electric field gradients and quadrupole couplings", "method": {"name": "r²SCAN", "program": "dft", "known_error": "These runs use's own PAW data, which differ from the ground state's."}, "notes": ["The gradients are for atoms at rest. Vzz is the tensor's principal value of largest size. A coupling is the size of eQVzz/h, for the isotope's tabulated quadrupole moment Q (Stone, IAEA, INDC(NDS)-0833, 2021). A site's number counts its element's sites in the structure's order.", "Spin–orbit coupling is left out, which can move the gradients at and beside Pt and In. In our tests it moved some heavy elements' by next to nothing, and Bi's in Bi₂Se₃ by over half."], "caution": "Some of these results are doubtful; see the notes after them.", "values": {"sites": {"Ca": {"Vzz_1e21_V_per_m2": -0.91, "asymmetry": 0.15, "isotope": "43Ca", "quadrupole_coupling_size_MHz": 0.894, "highest_NQR_line_MHz": 0.191}, "Pt1": {"Vzz_1e21_V_per_m2": 5.05, "asymmetry": 0.0, "Vzz_axis": "along c"}, "Pt2": {"Vzz_1e21_V_per_m2": 26.6, "asymmetry": 0.0, "Vzz_axis": "along c"}, "In": {"Vzz_1e21_V_per_m2": 3.62, "asymmetry": 0.7, "isotope": "115In", "quadrupole_coupling_size_MHz": 67.6, "highest_NQR_line_MHz": 10.8}}}, "structure": {"cell": {"a": 7.477, "c": 4.137}, "sites": [["Ca", "3f", 0.408, 0, 0], ["Pt", "1a", 0, 0, 0], ["Pt", "2d", "1/3", "2/3", 0.5], ["In", "3g", 0.7448, 0, 0.5]], "relaxed_in": "r²SCAN", "starting_structure": "a calculated one from the Alexandria database"}, "ground_state": {"method": "r²SCAN", "program": "dft", "energy_above_hull_meV_per_atom": 15, "magnetic_order": "none"}, "notes_on_the_results": {"notes": ["At Pt1, a coarser mesh of k-points changes the gradient by 18%.", "By Löwdin's projections in the DFT code, Pt1's d orbitals hold 9.09 electrons, and dxy + dx²−y² − (dxz + dyz)/2 − dz² is +0.09, with z along the axis of Vzz; Pt2's d orbitals hold 9.20 electrons, and dxy + dx²−y² − (dxz + dyz)/2 − dz² is −0.07, with z along the axis of Vzz. These counts move charge from anions to cations, so they compare only between sites with like neighbours, and to about 0.03 electron. A positive imbalance makes Vzz more positive, but uneven p orbitals, which aren't counted, often outweigh it.", "The gradient at Pt1 and Pt2 is what is left of large parts that cancel.", "At Ca and In, a coarser mesh of k-points may change the gradient by up to a quarter, or by 0.04 × 10²¹ V/m² where it is small.", "We haven't compared a gradient at Pt1 and Pt2 with measurement, so the known error doesn't cover it.", "The remaining notes are on the crystal's structure and ground state.", "The crystal lies 15 meV per atom above another structure of this formula, a measured one (COD 1527282) in space group Pnma."]}, "run_times": {"this_property": ["r²SCAN single point with electric field gradients (9 atoms, 2,420 k-points): 3.7 min on 4 vCPUs (Intel Xeon).", "r²SCAN single point with electric field gradients on a coarser k-mesh as a check (9 atoms, 1,215 k-points): 64 s on 4 vCPUs (Intel Xeon).", "r²SCAN single point (9 atoms, 588 k-points): 31 s on 4 vCPUs (AMD EPYC).", "Together these used 21 vCPU-minutes."]}}